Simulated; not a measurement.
{"formula": "Th2TaVN6", "space_group": "P2_1/c", "property": "orbital make-up of the electronic states", "method": {"name": "r²SCAN, with Löwdin's projections of the states", "program": "our DFT code", "known_error": "In our tests on 61 crystals, our DFT code and VASP agreed within 0.05 eV on a centre and 1 point on a share nine times in ten, but another choice of orbitals often changes a share by 10 to 60% of itself, and typically moves a centre by 0.1 eV, or by 0.3 for an early metal's d and 0.7 for a metal's p."}, "notes": ["Our DFT code projects the states on free atoms' orbitals, made orthogonal by Löwdin's method, and our own script averages over energy, so counts and shares are approximate.", "A shell's centre is the mean energy of the middle 80% of its filled states, over all its element's atoms, and its marks are the means around their 10% and 90% points. Its count includes its share of the bonds, so a formally empty shell has one too.", "What a shell has below the lowest energy that is counted, as in the 2s bands of N, O and F, is left out, so its count can be short.", "Energies are from the valence-band top, and states are counted down to −12 eV. A shell may have gaps between its marks, so its centre is a mean and needn't be a level. Weight in a distant band can pull a mark far out, and the centre too.", "The shares of the highest filled and the lowest empty state are means over any states that are degenerate with them. Those within 0.3 eV can differ, since a flatter band nearby can outweigh that state.", "In reality the 5f states of Th are much changed by spin–orbit coupling and by correlation, which are left out, so their figures are only a rough guide.", "The rest of the states lies in shells that aren't named, such as most elements' outer s, or in no orbital, as between the atoms. Most metals' empty p shells aren't projected on, so their neighbours' counts and shares take in part of that weight.", "The d shell of Th is wide enough to take in part of the neighbours' states, so its weight in the filled states can be too high.", "The f shell of Th is empty in the free atom, so its count is mixed in from other states, and its weight in the filled states depends much on the projection.", "r²SCAN puts the empty f levels of Th too low, so their share of the lowest empty states can be too high."], "caution": "The crystal's structure or ground state is in some doubt; see the notes after the results.", "structure": {"cell": {"a": 5.582, "b": 5.613, "c": 9.649, "beta": 125.24}, "sites": [["Th", "4e", 0.2544, 0.038, 0.7505], ["Ta", "2a", 0, 0, 0], ["V", "2d", 0.5, 0, 0.5], ["N", "4e", 0.1787, 0.0167, 0.256], ["N", "4e", 0.2551, 0.7011, 0.0405], ["N", "4e", 0.3375, 0.2104, 0.0405]], "relaxed_in": "r²SCAN", "starting_structure": "a calculated one from the Alexandria database"}, "values": {"filled_shells": {"Th 6d": {"electrons_per_atom": 1.5, "centre_eV": -3.6, "lower_mark_eV": -5.3, "upper_mark_eV": -1.4}, "Th 5f": {"electrons_per_atom": 0.7, "centre_eV": -2.24, "lower_mark_eV": -4.4, "upper_mark_eV": -0.9}, "Ta 5d": {"electrons_per_atom": 2.6, "centre_eV": -4.05, "lower_mark_eV": -5.4, "upper_mark_eV": -1.8}, "V 3d": {"electrons_per_atom": 3.0, "centre_eV": -3.76, "lower_mark_eV": -5.3, "upper_mark_eV": -1.4}, "N 2p": {"electrons_per_atom": 4.0, "centre_eV": -2.99, "lower_mark_eV": -5.2, "upper_mark_eV": -0.9}}, "shares_within_0.3_eV_of_the_valence_band_top_percent": {"N 2p": 83, "V 3d": 6, "Th 5f": 3, "Ta 5d": 3, "Th 6d": 2, "the rest": 4}, "shares_within_0.3_eV_of_the_conduction_band_bottom_percent": {"V 3d": 59, "Ta 5d": 18, "N 2p": 14, "Th 5f": 5, "Th 6d": 3, "the rest": 1}, "shares_of_the_highest_filled_state_percent": {"N 2p": 93, "Th 6d": 3, "Th 5f": 2, "the rest": 3}, "shares_of_the_lowest_empty_state_percent": {"V 3d": 61, "Ta 5d": 19, "N 2p": 10, "Th 5f": 9, "Th 6d": 1, "the rest": 1}}, "ground_state": {"method": "r²SCAN", "program": "our DFT code", "energy_above_hull_meV_per_atom": 47, "magnetic_order": "none"}, "notes_on_the_results": {"notes": ["These states are calculated without spin–orbit coupling, which would split Ta 5d, Th 5f and Th 6d, and could mix or swap the make-up of the band edges.", "The remaining notes are on the crystal's structure and ground state.", "In r²SCAN, a gap as narrow as this crystal's is often half the real one, or less."]}, "run_times": {"this_property": ["Our DFT code, r²SCAN single point with density of states (20 atoms, 245 k-points, 700-point k-mesh for the density of states): 72 s on 16 vCPUs (Intel Xeon)."]}}